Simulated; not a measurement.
{"series": "On SnF₄(001), one Sn atom takes one I after another", "what_changes": "their number", "about": "These values are gathered from the members' own records, and the series may have further members that aren't given here. A pair of members is compared in the methods that have both. The methods disagree on it if two put it in opposite orders, each by more than any stated margin, and it's otherwise too close to tell if one is within that margin. Signs are counted likewise. A percentage is null where the mean size is within the margin. Agreement between methods doesn't show that they're right.", "quantities": [{"quantity": "the energy to take up the last ligand from its acid, in eV", "methods_and_checks": ["A model of a step in thermal atomic layer etching. Materials and reagents are varied systematically, so this pair needn't be a known or workable etch. Each value is the energy of its equation's right side less the left, so a large positive one is a very unfavourable step. What isn't in square brackets is a gas. Each gas is the one written molecule, though some would condense or form dimers, as those of Al and Ga do strongly. Plane-wave PAW DFT, with no zero-point terms. Learned potentials proposed the structures, r²SCAN+rVV10 converged them, and any other method is a single point on those. RPBE has no dispersion term, so can put a state that dispersion binds, as it does a large adsorbed molecule, far too high. This sort missed our check against the temperatures at which chlorosilanes and TiCl₄ begin to etch fluoride powders, which tests only an order. Over 17 cases, the energy of an atom's whole removal from one flat face in r²SCAN+rVV10 put 28 of 38 like pairs (74%) in the measured order, where the mark was 75% and chance gives 50%. Those cases rest on seven slabs, and no other ligand or sort of surface was tested. With two or more ligands on the atom, one search alone can miss a far lower form. "], "members": [{"member": "1", "note": "[surface] + HI → [Sn with 1 I] + HF.", "r²SCAN+rVV10": -0.63, "HSE06-D3(BJ)": -0.85, "rev-vdW-DF2": -0.69, "RPBE": -0.47, "ωB97M-V": -0.71}, {"member": "2", "note": "[Sn with 1 I] + HI → [Sn with 2 I] + HF. By a learned potential, the surface with 2 I on its Sn atom and 2 F fewer is metastable by about 1.4 eV.", "r²SCAN+rVV10": 0.74, "HSE06-D3(BJ)": 0.44, "rev-vdW-DF2": 0.5, "RPBE": 0.59, "ωB97M-V": 0.79}, {"member": "3", "note": "[Sn with 2 I] + HI → [Sn with 3 I] + HF. With 3 I, the Sn atom has moved 2.0 Å from its site, and is already partly removed. By a learned potential, the surface with 3 I on its Sn atom and 3 F fewer is metastable by about 1.7 eV.", "r²SCAN+rVV10": 0.16, "HSE06-D3(BJ)": -0.09, "rev-vdW-DF2": -0.25, "RPBE": -0.48, "ωB97M-V": 0.11}, {"member": "4", "note": "[Sn with 3 I] + HI → [Sn with 4 I] + HF. With 3 I, the Sn atom has moved 2.0 Å from its site, and is already partly removed. With 4 I, the Sn atom has moved 2.1 Å from its site, and is already partly removed. By a learned potential, the surface with 4 I on its Sn atom and 4 F fewer is metastable by about 2.1 eV.", "r²SCAN+rVV10": -0.06, "HSE06-D3(BJ)": -0.45, "rev-vdW-DF2": -0.29, "RPBE": -0.16, "ωB97M-V": -0.05}], "agreement": {"margin": 0.03, "all methods but RPBE": {"on_each_member's_sign": {"agree": 3, "disagree": 1}, "on_each_pair's_order": {"agree": 6, "disagree": 0}}, "all methods": {"on_each_member's_sign": {"agree": 3, "disagree": 1}, "on_each_pair's_order": {"agree": 4, "disagree": 1, "too_close_to_tell": 1}}, "HSE06-D3(BJ) against r²SCAN+rVV10": {"on_each_member's_sign": {"agree": 3, "disagree": 1}, "on_each_pair's_order": {"agree": 6, "disagree": 0}, "mean_difference": -0.29, "mean_absolute_difference_as_percent_of_the_mean_size": 73.0, "mean_absolute_difference_in_changes_between_members_as_percent_of_their_mean_size": 12.9}, "rev-vdW-DF2 against r²SCAN+rVV10": {"on_each_member's_sign": {"agree": 3, "disagree": 1}, "on_each_pair's_order": {"agree": 6, "disagree": 0}, "mean_difference": -0.235, "mean_absolute_difference_as_percent_of_the_mean_size": 59.1, "mean_absolute_difference_in_changes_between_members_as_percent_of_their_mean_size": 24.5}, "ωB97M-V against r²SCAN+rVV10": {"on_each_member's_sign": {"agree": 4, "disagree": 0}, "on_each_pair's_order": {"agree": 6, "disagree": 0}, "mean_difference": -0.0175, "mean_absolute_difference_as_percent_of_the_mean_size": 11.9, "mean_absolute_difference_in_changes_between_members_as_percent_of_their_mean_size": 10.4}, "RPBE against r²SCAN+rVV10": {"on_each_member's_sign": {"agree": 3, "disagree": 1}, "on_each_pair's_order": {"agree": 4, "disagree": 1, "too_close_to_tell": 1}, "mean_difference": -0.182, "mean_absolute_difference_as_percent_of_the_mean_size": 66.0, "mean_absolute_difference_in_changes_between_members_as_percent_of_their_mean_size": 56.6}}}, {"quantity": "the energy for the atom to leave with its ligands, in eV", "methods_and_checks": ["A model of a step in thermal atomic layer etching. Materials and reagents are varied systematically, so this pair needn't be a known or workable etch. Each value is the energy of its equation's right side less the left, so a large positive one is a very unfavourable step. What isn't in square brackets is a gas. Each gas is the one written molecule, though some would condense or form dimers, as those of Al and Ga do strongly. Plane-wave PAW DFT, with no zero-point terms. Learned potentials proposed the structures, r²SCAN+rVV10 converged them, and any other method is a single point on those. RPBE has no dispersion term, so can put a state that dispersion binds, as it does a large adsorbed molecule, far too high. This sort missed our check against the temperatures at which chlorosilanes and TiCl₄ begin to etch fluoride powders, which tests only an order. Over 17 cases, the energy of an atom's whole removal from one flat face in r²SCAN+rVV10 put 28 of 38 like pairs (74%) in the measured order, where the mark was 75% and chance gives 50%. Those cases rest on seven slabs, and no other ligand or sort of surface was tested. With two or more ligands on the atom, one search alone can miss a far lower form. "], "members": [{"member": "1", "note": "[Sn with 1 I] → [vacancy] + SnF₃I.", "r²SCAN+rVV10": 4.44, "HSE06-D3(BJ)": 4.03, "rev-vdW-DF2": 3.21, "RPBE": 1.21, "ωB97M-V": 4.25}, {"member": "2", "note": "[Sn with 2 I] → [vacancy] + SnF₂I₂. By a learned potential, the surface with 2 I on its Sn atom and 2 F fewer is metastable by about 1.4 eV.", "r²SCAN+rVV10": 3.06, "HSE06-D3(BJ)": 2.82, "rev-vdW-DF2": 2.07, "RPBE": 0.01, "ωB97M-V": 2.81}, {"member": "3", "note": "[Sn with 3 I] → [vacancy] + SnFI₃. With 3 I, the Sn atom has moved 2.0 Å from its site, and is already partly removed. By a learned potential, the surface with 3 I on its Sn atom and 3 F fewer is metastable by about 1.7 eV.", "r²SCAN+rVV10": 2.32, "HSE06-D3(BJ)": 2.17, "rev-vdW-DF2": 1.73, "RPBE": -0.06, "ωB97M-V": 2.1}, {"member": "4", "note": "[Sn with 4 I] → [vacancy] + SnI₄. With 4 I, the Sn atom has moved 2.1 Å from its site, and is already partly removed. By a learned potential, the surface with 4 I on its Sn atom and 4 F fewer is metastable by about 2.1 eV.", "r²SCAN+rVV10": 1.82, "HSE06-D3(BJ)": 1.87, "rev-vdW-DF2": 1.46, "RPBE": -0.42, "ωB97M-V": 1.56}], "agreement": {"margin": 0.03, "all methods but RPBE": {"on_each_member's_sign": {"agree": 4, "disagree": 0}, "on_each_pair's_order": {"agree": 6, "disagree": 0}}, "all methods": {"on_each_member's_sign": {"agree": 1, "disagree": 2, "too_close_to_tell": 1}, "on_each_pair's_order": {"agree": 6, "disagree": 0}}, "HSE06-D3(BJ) against r²SCAN+rVV10": {"on_each_member's_sign": {"agree": 4, "disagree": 0}, "on_each_pair's_order": {"agree": 6, "disagree": 0}, "mean_difference": -0.188, "mean_absolute_difference_as_percent_of_the_mean_size": 7.3, "mean_absolute_difference_in_changes_between_members_as_percent_of_their_mean_size": 17.1}, "rev-vdW-DF2 against r²SCAN+rVV10": {"on_each_member's_sign": {"agree": 4, "disagree": 0}, "on_each_pair's_order": {"agree": 6, "disagree": 0}, "mean_difference": -0.793, "mean_absolute_difference_as_percent_of_the_mean_size": 27.2, "mean_absolute_difference_in_changes_between_members_as_percent_of_their_mean_size": 35.0}, "ωB97M-V against r²SCAN+rVV10": {"on_each_member's_sign": {"agree": 4, "disagree": 0}, "on_each_pair's_order": {"agree": 6, "disagree": 0}, "mean_difference": -0.23, "mean_absolute_difference_as_percent_of_the_mean_size": 7.9, "mean_absolute_difference_in_changes_between_members_as_percent_of_their_mean_size": 2.8}, "RPBE against r²SCAN+rVV10": {"on_each_member's_sign": {"agree": 1, "disagree": 2, "too_close_to_tell": 1}, "on_each_pair's_order": {"agree": 6, "disagree": 0}, "mean_difference": -2.73, "mean_absolute_difference_as_percent_of_the_mean_size": 93.6, "mean_absolute_difference_in_changes_between_members_as_percent_of_their_mean_size": 42.3}}}, {"quantity": "the energy of the whole removal from this site, in eV", "methods_and_checks": ["A model of a step in thermal atomic layer etching. Materials and reagents are varied systematically, so this pair needn't be a known or workable etch. Each value is the energy of its equation's right side less the left, so a large positive one is a very unfavourable step. What isn't in square brackets is a gas. Each gas is the one written molecule, though some would condense or form dimers, as those of Al and Ga do strongly. Plane-wave PAW DFT, with no zero-point terms. Learned potentials proposed the structures, r²SCAN+rVV10 converged them, and any other method is a single point on those. RPBE has no dispersion term, so can put a state that dispersion binds, as it does a large adsorbed molecule, far too high. This sort missed our check against the temperatures at which chlorosilanes and TiCl₄ begin to etch fluoride powders, which tests only an order. Over 17 cases, the energy of an atom's whole removal from one flat face in r²SCAN+rVV10 put 28 of 38 like pairs (74%) in the measured order, where the mark was 75% and chance gives 50%. Those cases rest on seven slabs, and no other ligand or sort of surface was tested. With two or more ligands on the atom, one search alone can miss a far lower form. "], "members": [{"member": "1", "note": "[surface] + HI → [vacancy] + SnF₃I + HF.", "r²SCAN+rVV10": 3.81, "HSE06-D3(BJ)": 3.18, "rev-vdW-DF2": 2.52, "RPBE": 0.74, "ωB97M-V": 3.54}, {"member": "2", "note": "[surface] + 2 HI → [vacancy] + SnF₂I₂ + 2 HF.", "r²SCAN+rVV10": 3.18, "HSE06-D3(BJ)": 2.41, "rev-vdW-DF2": 1.87, "RPBE": 0.12, "ωB97M-V": 2.89}, {"member": "3", "note": "[surface] + 3 HI → [vacancy] + SnFI₃ + 3 HF.", "r²SCAN+rVV10": 2.59, "HSE06-D3(BJ)": 1.67, "rev-vdW-DF2": 1.29, "RPBE": -0.44, "ωB97M-V": 2.29}, {"member": "4", "note": "[surface] + 4 HI → [vacancy] + SnI₄ + 4 HF.", "r²SCAN+rVV10": 2.03, "HSE06-D3(BJ)": 0.91, "rev-vdW-DF2": 0.72, "RPBE": -0.96, "ωB97M-V": 1.71}], "agreement": {"margin": 0.03, "all methods but RPBE": {"on_each_member's_sign": {"agree": 4, "disagree": 0}, "on_each_pair's_order": {"agree": 6, "disagree": 0}}, "all methods": {"on_each_member's_sign": {"agree": 2, "disagree": 2}, "on_each_pair's_order": {"agree": 6, "disagree": 0}}, "HSE06-D3(BJ) against r²SCAN+rVV10": {"on_each_member's_sign": {"agree": 4, "disagree": 0}, "on_each_pair's_order": {"agree": 6, "disagree": 0}, "mean_difference": -0.86, "mean_absolute_difference_as_percent_of_the_mean_size": 29.6, "mean_absolute_difference_in_changes_between_members_as_percent_of_their_mean_size": 27.3}, "rev-vdW-DF2 against r²SCAN+rVV10": {"on_each_member's_sign": {"agree": 4, "disagree": 0}, "on_each_pair's_order": {"agree": 6, "disagree": 0}, "mean_difference": -1.3, "mean_absolute_difference_as_percent_of_the_mean_size": 44.9, "mean_absolute_difference_in_changes_between_members_as_percent_of_their_mean_size": 1.2}, "ωB97M-V against r²SCAN+rVV10": {"on_each_member's_sign": {"agree": 4, "disagree": 0}, "on_each_pair's_order": {"agree": 6, "disagree": 0}, "mean_difference": -0.295, "mean_absolute_difference_as_percent_of_the_mean_size": 10.2, "mean_absolute_difference_in_changes_between_members_as_percent_of_their_mean_size": 2.7}, "RPBE against r²SCAN+rVV10": {"on_each_member's_sign": {"agree": 2, "disagree": 2}, "on_each_pair's_order": {"agree": 6, "disagree": 0}, "mean_difference": -3.04, "mean_absolute_difference_as_percent_of_the_mean_size": 104.7, "mean_absolute_difference_in_changes_between_members_as_percent_of_their_mean_size": 4.6}}}, {"quantity": "the energy of the whole removal from the bulk crystal, in eV", "methods_and_checks": ["A model of a step in thermal atomic layer etching. Materials and reagents are varied systematically, so this pair needn't be a known or workable etch. Each value is the energy of its equation's right side less the left, so a large positive one is a very unfavourable step. What isn't in square brackets is a gas. Each gas is the one written molecule, though some would condense or form dimers, as those of Al and Ga do strongly. Plane-wave PAW DFT, with no zero-point terms. Learned potentials proposed the structures, r²SCAN+rVV10 converged them, and any other method is a single point on those. RPBE has no dispersion term, so can put a state that dispersion binds, as it does a large adsorbed molecule, far too high. This sort missed our check against the temperatures at which chlorosilanes and TiCl₄ begin to etch fluoride powders, which tests only an order. Over 17 cases, the energy of an atom's whole removal from one flat face in r²SCAN+rVV10 put 28 of 38 like pairs (74%) in the measured order, where the mark was 75% and chance gives 50%. Those cases rest on seven slabs, and no other ligand or sort of surface was tested. With two or more ligands on the atom, one search alone can miss a far lower form. "], "members": [{"member": "1", "note": "[Sn's share of the crystal] + HI → SnF₃I + HF.", "r²SCAN+rVV10": 1.38, "HSE06-D3(BJ)": 0.88, "rev-vdW-DF2": 0.71, "RPBE": -0.44, "ωB97M-V": 1.2}, {"member": "2", "note": "[Sn's share of the crystal] + 2 HI → SnF₂I₂ + 2 HF.", "r²SCAN+rVV10": 0.74, "HSE06-D3(BJ)": 0.11, "rev-vdW-DF2": 0.06, "RPBE": -1.06, "ωB97M-V": 0.56}, {"member": "3", "note": "[Sn's share of the crystal] + 3 HI → SnFI₃ + 3 HF.", "r²SCAN+rVV10": 0.16, "HSE06-D3(BJ)": -0.63, "rev-vdW-DF2": -0.52, "RPBE": -1.61, "ωB97M-V": -0.04}, {"member": "4", "note": "[Sn's share of the crystal] + 4 HI → SnI₄ + 4 HF.", "r²SCAN+rVV10": -0.4, "HSE06-D3(BJ)": -1.39, "rev-vdW-DF2": -1.09, "RPBE": -2.13, "ωB97M-V": -0.63}], "agreement": {"margin": 0.03, "all methods but RPBE": {"on_each_member's_sign": {"agree": 3, "disagree": 1}, "on_each_pair's_order": {"agree": 6, "disagree": 0}}, "all methods": {"on_each_member's_sign": {"agree": 1, "disagree": 3}, "on_each_pair's_order": {"agree": 6, "disagree": 0}}, "HSE06-D3(BJ) against r²SCAN+rVV10": {"on_each_member's_sign": {"agree": 3, "disagree": 1}, "on_each_pair's_order": {"agree": 6, "disagree": 0}, "mean_difference": -0.727, "mean_absolute_difference_as_percent_of_the_mean_size": 108.6, "mean_absolute_difference_in_changes_between_members_as_percent_of_their_mean_size": 27.5}, "rev-vdW-DF2 against r²SCAN+rVV10": {"on_each_member's_sign": {"agree": 3, "disagree": 1}, "on_each_pair's_order": {"agree": 6, "disagree": 0}, "mean_difference": -0.68, "mean_absolute_difference_as_percent_of_the_mean_size": 101.5, "mean_absolute_difference_in_changes_between_members_as_percent_of_their_mean_size": 1.0}, "ωB97M-V against r²SCAN+rVV10": {"on_each_member's_sign": {"agree": 3, "disagree": 1}, "on_each_pair's_order": {"agree": 6, "disagree": 0}, "mean_difference": -0.197, "mean_absolute_difference_as_percent_of_the_mean_size": 29.5, "mean_absolute_difference_in_changes_between_members_as_percent_of_their_mean_size": 2.9}, "RPBE against r²SCAN+rVV10": {"on_each_member's_sign": {"agree": 1, "disagree": 3}, "on_each_pair's_order": {"agree": 6, "disagree": 0}, "mean_difference": -1.78, "mean_absolute_difference_as_percent_of_the_mean_size": 265.7, "mean_absolute_difference_in_changes_between_members_as_percent_of_their_mean_size": 5.1}}}, {"quantity": "the energy to take up the last ligand from another reagent, in eV", "methods_and_checks": ["A model of a step in thermal atomic layer etching. Materials and reagents are varied systematically, so this pair needn't be a known or workable etch. Each value is the energy of its equation's right side less the left, so a large positive one is a very unfavourable step. What isn't in square brackets is a gas. Each gas is the one written molecule, though some would condense or form dimers, as those of Al and Ga do strongly. Plane-wave PAW DFT, with no zero-point terms. Learned potentials proposed the structures, r²SCAN+rVV10 converged them, and any other method is a single point on those. RPBE has no dispersion term, so can put a state that dispersion binds, as it does a large adsorbed molecule, far too high. This sort missed our check against the temperatures at which chlorosilanes and TiCl₄ begin to etch fluoride powders, which tests only an order. Over 17 cases, the energy of an atom's whole removal from one flat face in r²SCAN+rVV10 put 28 of 38 like pairs (74%) in the measured order, where the mark was 75% and chance gives 50%. Those cases rest on seven slabs, and no other ligand or sort of surface was tested. With two or more ligands on the atom, one search alone can miss a far lower form. "], "members": [{"member": "1", "note": "[surface] + SiI₄ → [Sn with 1 I] + SiFI₃.", "r²SCAN+rVV10": -1.2, "HSE06-D3(BJ)": -1.22, "rev-vdW-DF2": -1.19, "RPBE": -0.96, "ωB97M-V": -1.29}, {"member": "2", "note": "[Sn with 1 I] + SiI₄ → [Sn with 2 I] + SiFI₃. By a learned potential, the surface with 2 I on its Sn atom and 2 F fewer is metastable by about 1.4 eV.", "r²SCAN+rVV10": 0.17, "HSE06-D3(BJ)": 0.06, "rev-vdW-DF2": -0.01, "RPBE": 0.1, "ωB97M-V": 0.22}, {"member": "3", "note": "[Sn with 2 I] + SiI₄ → [Sn with 3 I] + SiFI₃. With 3 I, the Sn atom has moved 2.0 Å from its site, and is already partly removed. By a learned potential, the surface with 3 I on its Sn atom and 3 F fewer is metastable by about 1.7 eV.", "r²SCAN+rVV10": -0.41, "HSE06-D3(BJ)": -0.47, "rev-vdW-DF2": -0.75, "RPBE": -0.97, "ωB97M-V": -0.46}, {"member": "4", "note": "[Sn with 3 I] + SiI₄ → [Sn with 4 I] + SiFI₃. With 3 I, the Sn atom has moved 2.0 Å from its site, and is already partly removed. With 4 I, the Sn atom has moved 2.1 Å from its site, and is already partly removed. By a learned potential, the surface with 4 I on its Sn atom and 4 F fewer is metastable by about 2.1 eV.", "r²SCAN+rVV10": -0.64, "HSE06-D3(BJ)": -0.83, "rev-vdW-DF2": -0.79, "RPBE": -0.65, "ωB97M-V": -0.62}], "agreement": {"margin": 0.03, "all methods but RPBE": {"on_each_member's_sign": {"agree": 3, "disagree": 0, "too_close_to_tell": 1}, "on_each_pair's_order": {"agree": 6, "disagree": 0}}, "all methods": {"on_each_member's_sign": {"agree": 3, "disagree": 0, "too_close_to_tell": 1}, "on_each_pair's_order": {"agree": 4, "disagree": 1, "too_close_to_tell": 1}}, "HSE06-D3(BJ) against r²SCAN+rVV10": {"on_each_member's_sign": {"agree": 4, "disagree": 0}, "on_each_pair's_order": {"agree": 6, "disagree": 0}, "mean_difference": -0.095, "mean_absolute_difference_as_percent_of_the_mean_size": 15.7, "mean_absolute_difference_in_changes_between_members_as_percent_of_their_mean_size": 12.9}, "rev-vdW-DF2 against r²SCAN+rVV10": {"on_each_member's_sign": {"agree": 3, "disagree": 0, "too_close_to_tell": 1}, "on_each_pair's_order": {"agree": 6, "disagree": 0}, "mean_difference": -0.165, "mean_absolute_difference_as_percent_of_the_mean_size": 28.1, "mean_absolute_difference_in_changes_between_members_as_percent_of_their_mean_size": 24.9}, "ωB97M-V against r²SCAN+rVV10": {"on_each_member's_sign": {"agree": 4, "disagree": 0}, "on_each_pair's_order": {"agree": 6, "disagree": 0}, "mean_difference": -0.0175, "mean_absolute_difference_as_percent_of_the_mean_size": 8.7, "mean_absolute_difference_in_changes_between_members_as_percent_of_their_mean_size": 11.3}, "RPBE against r²SCAN+rVV10": {"on_each_member's_sign": {"agree": 4, "disagree": 0}, "on_each_pair's_order": {"agree": 4, "disagree": 1, "too_close_to_tell": 1}, "mean_difference": -0.1, "mean_absolute_difference_as_percent_of_the_mean_size": 36.4, "mean_absolute_difference_in_changes_between_members_as_percent_of_their_mean_size": 56.7}}}, {"quantity": "the energy of the whole removal from this site by that reagent, in eV", "methods_and_checks": ["A model of a step in thermal atomic layer etching. Materials and reagents are varied systematically, so this pair needn't be a known or workable etch. Each value is the energy of its equation's right side less the left, so a large positive one is a very unfavourable step. What isn't in square brackets is a gas. Each gas is the one written molecule, though some would condense or form dimers, as those of Al and Ga do strongly. Plane-wave PAW DFT, with no zero-point terms. Learned potentials proposed the structures, r²SCAN+rVV10 converged them, and any other method is a single point on those. RPBE has no dispersion term, so can put a state that dispersion binds, as it does a large adsorbed molecule, far too high. This sort missed our check against the temperatures at which chlorosilanes and TiCl₄ begin to etch fluoride powders, which tests only an order. Over 17 cases, the energy of an atom's whole removal from one flat face in r²SCAN+rVV10 put 28 of 38 like pairs (74%) in the measured order, where the mark was 75% and chance gives 50%. Those cases rest on seven slabs, and no other ligand or sort of surface was tested. With two or more ligands on the atom, one search alone can miss a far lower form. "], "members": [{"member": "1", "note": "[surface] + SiI₄ → [vacancy] + SnF₃I + SiFI₃.", "r²SCAN+rVV10": 3.24, "HSE06-D3(BJ)": 2.81, "rev-vdW-DF2": 2.02, "RPBE": 0.25, "ωB97M-V": 2.96}, {"member": "2", "note": "[surface] + 2 SiI₄ → [vacancy] + SnF₂I₂ + 2 SiFI₃.", "r²SCAN+rVV10": 2.03, "HSE06-D3(BJ)": 1.66, "rev-vdW-DF2": 0.87, "RPBE": -0.85, "ωB97M-V": 1.74}, {"member": "3", "note": "[surface] + 3 SiI₄ → [vacancy] + SnFI₃ + 3 SiFI₃.", "r²SCAN+rVV10": 0.88, "HSE06-D3(BJ)": 0.54, "rev-vdW-DF2": -0.21, "RPBE": -1.88, "ωB97M-V": 0.57}, {"member": "4", "note": "[surface] + 4 SiI₄ → [vacancy] + SnI₄ + 4 SiFI₃.", "r²SCAN+rVV10": -0.25, "HSE06-D3(BJ)": -0.58, "rev-vdW-DF2": -1.28, "RPBE": -2.89, "ωB97M-V": -0.59}], "agreement": {"margin": 0.03, "all methods but RPBE": {"on_each_member's_sign": {"agree": 3, "disagree": 1}, "on_each_pair's_order": {"agree": 6, "disagree": 0}}, "all methods": {"on_each_member's_sign": {"agree": 2, "disagree": 2}, "on_each_pair's_order": {"agree": 6, "disagree": 0}}, "HSE06-D3(BJ) against r²SCAN+rVV10": {"on_each_member's_sign": {"agree": 4, "disagree": 0}, "on_each_pair's_order": {"agree": 6, "disagree": 0}, "mean_difference": -0.367, "mean_absolute_difference_as_percent_of_the_mean_size": 23.0, "mean_absolute_difference_in_changes_between_members_as_percent_of_their_mean_size": 2.8}, "rev-vdW-DF2 against r²SCAN+rVV10": {"on_each_member's_sign": {"agree": 3, "disagree": 1}, "on_each_pair's_order": {"agree": 6, "disagree": 0}, "mean_difference": -1.12, "mean_absolute_difference_as_percent_of_the_mean_size": 70.3, "mean_absolute_difference_in_changes_between_members_as_percent_of_their_mean_size": 5.5}, "ωB97M-V against r²SCAN+rVV10": {"on_each_member's_sign": {"agree": 4, "disagree": 0}, "on_each_pair's_order": {"agree": 6, "disagree": 0}, "mean_difference": -0.305, "mean_absolute_difference_as_percent_of_the_mean_size": 19.1, "mean_absolute_difference_in_changes_between_members_as_percent_of_their_mean_size": 1.7}, "RPBE against r²SCAN+rVV10": {"on_each_member's_sign": {"agree": 2, "disagree": 2}, "on_each_pair's_order": {"agree": 6, "disagree": 0}, "mean_difference": -2.82, "mean_absolute_difference_as_percent_of_the_mean_size": 176.1, "mean_absolute_difference_in_changes_between_members_as_percent_of_their_mean_size": 10.1}}}]}